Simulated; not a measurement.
{"formula": "YbNi3", "space_group": "R-3m", "property": "a calculation that gave no result", "of": {"calculation": "small strains"}, "method": {"name": "small strains, for the crystal as relaxed in r²SCAN", "program": "The DFT code for the ground state"}, "notes": ["The remaining notes are on the crystal's structure and ground state.", "r²SCAN binds trivalent Yb too weakly, by about 0.6 eV for each Yb atom beyond its usual error, and divalent YbCl₂ by 0.4, in our tests against measurement. It also puts Yb's filled 4f levels too high, which narrows the gap of a compound of divalent Yb or closes it.", "r²SCAN can give a metal moments that are too large, or that the real one lacks, and can choose the wrong order."], "caution": "The crystal's structure or ground state is in some doubt; see the notes after the results.", "structure": {"cell": {"a": 4.902, "c": 23.964}, "sites": [["Yb", "3a", 0, 0, 0], ["Yb", "6c", 0, 0, 0.1402], ["Ni", "3b", 0, 0, 0.5], ["Ni", "6c", 0, 0, 0.3329], ["Ni", "18h", 0.1667, 0.8333, 0.4145]], "relaxed_in": "r²SCAN", "starting_structure": "a calculated one from the Materials Project"}, "ground_state": {"method": "r²SCAN", "program": "dft", "energy_above_hull_meV_per_atom": 0, "magnetic_order": "ferromagnetic", "kind_of_order_is_decided_in_this_method": false}, "notes_on_the_results": {"notes": ["A strained cell's electrons did not reach self-consistency.", "The remaining notes are on the crystal's structure and ground state.", "The magnetic order is undecided, since the lowest states are too close to rank with confidence.", "Spin–orbit coupling takes the ground state's density of states at the Fermi level from 1.64 to 2.25 per eV per atom. So large a change may come from a sharp peak, and is then unreliable."]}, "run_times": {"this_calculation": ["r²SCAN relaxation in a fixed cell for the elastic constants, with its SCF unconverged, 8 runs (12 atoms, 12×12×12 k-mesh, spin-polarised): 13 to 41 min each on 16 vCPUs, summing to 2.9 h.", "r²SCAN relaxation in a fixed cell for the elastic constants, 2 runs (12 atoms, 12×12×12 k-mesh, spin-polarised): 21 min (5 steps) and 83 min (4 steps) on 16 vCPUs (AMD EPYC).", "Together these used 74 vCPU-hours."]}}